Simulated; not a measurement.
{"formula": "Cr2Ru3Rh4", "space_group": "P-1", "property": "Bader charges", "method": {"name": "r²SCAN, with Bader's analysis of the density", "program": "our DFT code", "known_error": "In our tests on over 100 crystals, our DFT code's and VASP's mean charges of an element differed by 0.01 e in the median, and by about 0.3 e at most, in perchlorates, where our DFT code's match a calculation with all the electrons."}, "notes": ["Sites are numbered by element in the order of the structure's list, and are given only where an element's atoms differ by 0.05 e or more.", "A Bader charge is not an oxidation state: in a salt it's usually smaller, and in an alloy it also counts how the atoms share the space.", "Our own script averages the atoms' charges, and gives any maximum of the density on a bond between two like atoms of a non-metal or metalloid to those atoms.", "Electrons between the atoms, as in an electride, count as an atom's unless the density has a maximum there.", "The remaining notes are on the crystal's structure and ground state.", "r²SCAN puts the magnetic metals Cr, Fe and Co too low in energy beside many of their compounds, so one that has been made can seem unstable, most of all where that element is among its competing phases.", "r²SCAN can give a metal moments that are too large, or that the real one lacks, and can choose the wrong order."], "values": {"mean_charges_e": {"Cr": 0.85, "Ru": -0.13, "Rh": -0.33}, "charges_of_unlike_sites_e": {"Ru1": 0.0, "Ru2": -0.38, "Ru3": -0.01, "Rh1": -0.21, "Rh2": -0.36, "Rh3": -0.44, "Rh4": -0.31}, "mean_basin_volumes_Å3": {"Cr": 9.8, "Ru": 14.5, "Rh": 14.5}}, "structure": {"cell": {"a": 4.651, "b": 6.881, "c": 8.332, "alpha": 71.53, "beta": 73.99, "gamma": 89.79}, "sites": [["Cr", "2i", 0.1713, 0.2545, 0.4981], ["Cr", "2i", 0.2755, 0.0267, 0.2797], ["Ru", "2i", 0.0544, 0.4778, 0.7204], ["Ru", "2i", 0.2694, 0.8624, 0.611], ["Ru", "2i", 0.3879, 0.8054, 0.0549], ["Rh", "2i", 0.0571, 0.2995, 0.0574], ["Rh", "2i", 0.1659, 0.0868, 0.8266], ["Rh", "2i", 0.3853, 0.6411, 0.3889], ["Rh", "2i", 0.4968, 0.4114, 0.1709]], "relaxed_in": "r²SCAN", "starting_structure": "a calculated one from the Alexandria database"}, "ground_state": {"method": "r²SCAN", "program": "our DFT code", "energy_above_hull_meV_per_atom": 70, "magnetic_order": "antiferromagnetic"}, "run_times": {"this_property": ["Our DFT code, r²SCAN single point with Bader charges (36 atoms, 216 k-points, spin-polarised): 13 min on 16 vCPUs (Intel Xeon)."]}}